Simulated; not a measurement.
{"series": "A molecule breaks one of a surface atom's bonds (the etchant: HCl; the proton's relay: none; the surface: α-cristobalite SiO₂(101) with 4.9 single silanols per nm²; the site: 1; the atom's end groups at first: F; the reacting element: Zr; the kind of bond: one to the solid; the earlier steps' gas: HF)", "what_changes": "the number of earlier steps on that atom", "about": "These values are gathered from the members' own records, and the series may have further members that aren't given here. A pair of members is compared in the methods that have both. The methods disagree on it if two put it in opposite orders, each by more than any stated margin, and it's otherwise too close to tell if one is within that margin. Signs are counted likewise. A percentage is null where the mean size is within the margin. Agreement between methods doesn't show that they're right.", "quantities": [{"quantity": "the barrier from the lowest earlier minimum on the surface to the saddle, in eV", "methods_and_checks": [{"for": ["0, (*O)₃ZrF, bond to *O (a back bond)", "2, (*O)ZrF₃, bond to *O (a back bond)"], "about": "Plane-wave PAW DFT on slabs in VASP 6.6.1, with no zero-point terms. A learned potential proposed the structures, r²SCAN+rVV10 converged them, and any other method is a single point on those. Where 17 saddles from the same search were set against experiments, mostly for small molecules on silicon and metals, r²SCAN+rVV10's energy from the gas was off by 0.38 eV on average (70% of their mean size), and too low in 16. Against seven measured activation energies of eliminations from silanes, halodisilanes and germanes in the gas, r²SCAN+rVV10 with zero-point terms was off by 0.18 eV on average (8%), and missed our mark on the changes between like reactions (0.28 eV off, or about 100% of their mean size). On those molecules ωB97M-V (7%) and CCSD(T) (5%) met our marks. The highest step of one atom's removal didn't predict the measured activation energies of eight whole etches of Si and SiO₂, and missed our mark. Three of those, all by halogens or their atoms, had a stage for which no path to a stable product was found, and the other five were off by 0.8 eV on average (about 80%). These checks, and any counts of repeated searches, are from calculations in our DFT code, another code. The quickest 26 of 28 steps that were searched afresh in both codes had the same sort of outcome, though in one a search found only a part of the path. Their r²SCAN+rVV10 barriers and other energies differed by a mean 0.018 eV (under 2%), and by at most 0.05 eV but for two reaction energies (0.13 and 0.28 eV), whose searches probably found different products. The other 2 weren't compared. RPBE has no dispersion term, so can put a state that dispersion binds, as it does a large adsorbed molecule, far too high. The methods' agreement is therefore also counted without it. A value “on a cluster” is a hybrid's on the slab, corrected to the named method on a cluster that is cut from it, and so isn't independent of that hybrid's."}, {"for": ["1, (*O)₂ZrF₂, bond to *O (a back bond)"], "about": "Plane-wave PAW DFT on slabs in VASP 6.6.1, with no zero-point terms. A learned potential proposed the structures, r²SCAN+rVV10 converged them, and any other method is a single point on those. Where 17 saddles from the same search were set against experiments, mostly for small molecules on silicon and metals, r²SCAN+rVV10's energy from the gas was off by 0.38 eV on average (70% of their mean size), and too low in 16. Against seven measured activation energies of eliminations from silanes, halodisilanes and germanes in the gas, r²SCAN+rVV10 with zero-point terms was off by 0.18 eV on average (8%), and missed our mark on the changes between like reactions (0.28 eV off, or about 100% of their mean size). On those molecules ωB97M-V (7%) and CCSD(T) (5%) met our marks. The highest step of one atom's removal didn't predict the measured activation energies of eight whole etches of Si and SiO₂, and missed our mark. Three of those, all by halogens or their atoms, had a stage for which no path to a stable product was found, and the other five were off by 0.8 eV on average (about 80%). These checks, and any counts of repeated searches, are from calculations in our DFT code, another code. The quickest 26 of 28 steps that were searched afresh in both codes had the same sort of outcome, though in one a search found only a part of the path. Their r²SCAN+rVV10 barriers and other energies differed by a mean 0.018 eV (under 2%), and by at most 0.05 eV but for two reaction energies (0.13 and 0.28 eV), whose searches probably found different products. The other 2 weren't compared. RPBE has no dispersion term, so can put a state that dispersion binds, as it does a large adsorbed molecule, far too high. The methods' agreement is therefore also counted without it."}], "members": [{"member": "0, (*O)₃ZrF, bond to *O (a back bond)", "note": "The bond may stay as a dative one, so this is an addition across it.", "r²SCAN+rVV10": 0.22, "CCSD(T) on a cluster": 0.36, "HSE06-D3(BJ)": 0.27, "rev-vdW-DF2": 0.23, "RPBE": 0.27, "ωB97M-V on a cluster": 0.36}, {"member": "1, (*O)₂ZrF₂, bond to *O (a back bond)", "note": "The bond may stay as a dative one, so this is an addition across it.", "r²SCAN+rVV10": 0.19, "HSE06-D3(BJ)": 0.2, "rev-vdW-DF2": 0.2, "RPBE": 0.22}, {"member": "2, (*O)ZrF₃, bond to *O (a back bond)", "r²SCAN+rVV10": 0.39, "HSE06-D3(BJ)": 0.55, "rev-vdW-DF2": 0.57, "RPBE": 0.93}], "agreement": {"margin": 0.03, "all methods but CCSD(T) on a cluster and RPBE and ωB97M-V on a cluster": {"on_each_member's_sign": {"agree": 3, "disagree": 0}, "on_each_pair's_order": {"agree": 2, "disagree": 0, "too_close_to_tell": 1}}, "all methods": {"on_each_member's_sign": {"agree": 3, "disagree": 0}, "on_each_pair's_order": {"agree": 2, "disagree": 0, "too_close_to_tell": 1}}, "HSE06-D3(BJ) against r²SCAN+rVV10": {"on_each_member's_sign": {"agree": 3, "disagree": 0}, "on_each_pair's_order": {"agree": 2, "disagree": 0, "too_close_to_tell": 1}, "mean_difference": 0.0733, "mean_absolute_difference_as_percent_of_the_mean_size": 27.5, "mean_absolute_difference_in_changes_between_members_as_percent_of_their_mean_size": 75.0}, "rev-vdW-DF2 against r²SCAN+rVV10": {"on_each_member's_sign": {"agree": 3, "disagree": 0}, "on_each_pair's_order": {"agree": 2, "disagree": 0, "too_close_to_tell": 1}, "mean_difference": 0.0667, "mean_absolute_difference_as_percent_of_the_mean_size": 25.0, "mean_absolute_difference_in_changes_between_members_as_percent_of_their_mean_size": 85.0}, "RPBE against r²SCAN+rVV10": {"on_each_member's_sign": {"agree": 3, "disagree": 0}, "on_each_pair's_order": {"agree": 2, "disagree": 0, "too_close_to_tell": 1}, "mean_difference": 0.207, "mean_absolute_difference_as_percent_of_the_mean_size": 77.5, "mean_absolute_difference_in_changes_between_members_as_percent_of_their_mean_size": 255.0}}}, {"quantity": "the largest rise on the whole way from the reactants to the products, any desorption included, in eV", "methods_and_checks": [{"for": ["0, (*O)₃ZrF, bond to *O (a back bond)", "2, (*O)ZrF₃, bond to *O (a back bond)"], "about": "Plane-wave PAW DFT on slabs in VASP 6.6.1, with no zero-point terms. A learned potential proposed the structures, r²SCAN+rVV10 converged them, and any other method is a single point on those. Where 17 saddles from the same search were set against experiments, mostly for small molecules on silicon and metals, r²SCAN+rVV10's energy from the gas was off by 0.38 eV on average (70% of their mean size), and too low in 16. Against seven measured activation energies of eliminations from silanes, halodisilanes and germanes in the gas, r²SCAN+rVV10 with zero-point terms was off by 0.18 eV on average (8%), and missed our mark on the changes between like reactions (0.28 eV off, or about 100% of their mean size). On those molecules ωB97M-V (7%) and CCSD(T) (5%) met our marks. The highest step of one atom's removal didn't predict the measured activation energies of eight whole etches of Si and SiO₂, and missed our mark. Three of those, all by halogens or their atoms, had a stage for which no path to a stable product was found, and the other five were off by 0.8 eV on average (about 80%). These checks, and any counts of repeated searches, are from calculations in our DFT code, another code. The quickest 26 of 28 steps that were searched afresh in both codes had the same sort of outcome, though in one a search found only a part of the path. Their r²SCAN+rVV10 barriers and other energies differed by a mean 0.018 eV (under 2%), and by at most 0.05 eV but for two reaction energies (0.13 and 0.28 eV), whose searches probably found different products. The other 2 weren't compared. RPBE has no dispersion term, so can put a state that dispersion binds, as it does a large adsorbed molecule, far too high. The methods' agreement is therefore also counted without it. A value “on a cluster” is a hybrid's on the slab, corrected to the named method on a cluster that is cut from it, and so isn't independent of that hybrid's."}, {"for": ["1, (*O)₂ZrF₂, bond to *O (a back bond)"], "about": "Plane-wave PAW DFT on slabs in VASP 6.6.1, with no zero-point terms. A learned potential proposed the structures, r²SCAN+rVV10 converged them, and any other method is a single point on those. Where 17 saddles from the same search were set against experiments, mostly for small molecules on silicon and metals, r²SCAN+rVV10's energy from the gas was off by 0.38 eV on average (70% of their mean size), and too low in 16. Against seven measured activation energies of eliminations from silanes, halodisilanes and germanes in the gas, r²SCAN+rVV10 with zero-point terms was off by 0.18 eV on average (8%), and missed our mark on the changes between like reactions (0.28 eV off, or about 100% of their mean size). On those molecules ωB97M-V (7%) and CCSD(T) (5%) met our marks. The highest step of one atom's removal didn't predict the measured activation energies of eight whole etches of Si and SiO₂, and missed our mark. Three of those, all by halogens or their atoms, had a stage for which no path to a stable product was found, and the other five were off by 0.8 eV on average (about 80%). These checks, and any counts of repeated searches, are from calculations in our DFT code, another code. The quickest 26 of 28 steps that were searched afresh in both codes had the same sort of outcome, though in one a search found only a part of the path. Their r²SCAN+rVV10 barriers and other energies differed by a mean 0.018 eV (under 2%), and by at most 0.05 eV but for two reaction energies (0.13 and 0.28 eV), whose searches probably found different products. The other 2 weren't compared. RPBE has no dispersion term, so can put a state that dispersion binds, as it does a large adsorbed molecule, far too high. The methods' agreement is therefore also counted without it."}], "members": [{"member": "0, (*O)₃ZrF, bond to *O (a back bond)", "note": "The bond may stay as a dative one, so this is an addition across it.", "r²SCAN+rVV10": 0.22, "CCSD(T) on a cluster": 0.36, "HSE06-D3(BJ)": 0.27, "rev-vdW-DF2": 0.23, "RPBE": 0.27, "ωB97M-V on a cluster": 0.36}, {"member": "1, (*O)₂ZrF₂, bond to *O (a back bond)", "note": "The bond may stay as a dative one, so this is an addition across it.", "r²SCAN+rVV10": 0.19, "HSE06-D3(BJ)": 0.2, "rev-vdW-DF2": 0.2, "RPBE": 0.27}, {"member": "2, (*O)ZrF₃, bond to *O (a back bond)", "note": "From the lowest adsorbed product found, which lies off the path, the desorption needs 1.72 eV in r²SCAN+rVV10, which is more than any rise on the path.", "r²SCAN+rVV10": 1.54, "HSE06-D3(BJ)": 1.54, "rev-vdW-DF2": 1.32, "RPBE": 0.93}], "agreement": {"margin": 0.03, "all methods but CCSD(T) on a cluster and RPBE and ωB97M-V on a cluster": {"on_each_member's_sign": {"agree": 3, "disagree": 0}, "on_each_pair's_order": {"agree": 2, "disagree": 0, "too_close_to_tell": 1}}, "all methods": {"on_each_member's_sign": {"agree": 3, "disagree": 0}, "on_each_pair's_order": {"agree": 2, "disagree": 0, "too_close_to_tell": 1}}, "HSE06-D3(BJ) against r²SCAN+rVV10": {"on_each_member's_sign": {"agree": 3, "disagree": 0}, "on_each_pair's_order": {"agree": 2, "disagree": 0, "too_close_to_tell": 1}, "mean_difference": 0.02, "mean_absolute_difference_as_percent_of_the_mean_size": 3.1, "mean_absolute_difference_in_changes_between_members_as_percent_of_their_mean_size": 3.7}, "rev-vdW-DF2 against r²SCAN+rVV10": {"on_each_member's_sign": {"agree": 3, "disagree": 0}, "on_each_pair's_order": {"agree": 2, "disagree": 0, "too_close_to_tell": 1}, "mean_difference": -0.0667, "mean_absolute_difference_as_percent_of_the_mean_size": 12.3, "mean_absolute_difference_in_changes_between_members_as_percent_of_their_mean_size": 17.0}, "RPBE against r²SCAN+rVV10": {"on_each_member's_sign": {"agree": 3, "disagree": 0}, "on_each_pair's_order": {"agree": 2, "disagree": 0, "too_close_to_tell": 1}, "mean_difference": -0.16, "mean_absolute_difference_as_percent_of_the_mean_size": 37.9, "mean_absolute_difference_in_changes_between_members_as_percent_of_their_mean_size": 51.1}}}, {"quantity": "the saddle's energy from the gas, in eV", "methods_and_checks": [{"for": ["0, (*O)₃ZrF, bond to *O (a back bond)", "2, (*O)ZrF₃, bond to *O (a back bond)"], "about": "Plane-wave PAW DFT on slabs in VASP 6.6.1, with no zero-point terms. A learned potential proposed the structures, r²SCAN+rVV10 converged them, and any other method is a single point on those. Where 17 saddles from the same search were set against experiments, mostly for small molecules on silicon and metals, r²SCAN+rVV10's energy from the gas was off by 0.38 eV on average (70% of their mean size), and too low in 16. Against seven measured activation energies of eliminations from silanes, halodisilanes and germanes in the gas, r²SCAN+rVV10 with zero-point terms was off by 0.18 eV on average (8%), and missed our mark on the changes between like reactions (0.28 eV off, or about 100% of their mean size). On those molecules ωB97M-V (7%) and CCSD(T) (5%) met our marks. The highest step of one atom's removal didn't predict the measured activation energies of eight whole etches of Si and SiO₂, and missed our mark. Three of those, all by halogens or their atoms, had a stage for which no path to a stable product was found, and the other five were off by 0.8 eV on average (about 80%). These checks, and any counts of repeated searches, are from calculations in our DFT code, another code. The quickest 26 of 28 steps that were searched afresh in both codes had the same sort of outcome, though in one a search found only a part of the path. Their r²SCAN+rVV10 barriers and other energies differed by a mean 0.018 eV (under 2%), and by at most 0.05 eV but for two reaction energies (0.13 and 0.28 eV), whose searches probably found different products. The other 2 weren't compared. RPBE has no dispersion term, so can put a state that dispersion binds, as it does a large adsorbed molecule, far too high. The methods' agreement is therefore also counted without it. A value “on a cluster” is a hybrid's on the slab, corrected to the named method on a cluster that is cut from it, and so isn't independent of that hybrid's."}, {"for": ["1, (*O)₂ZrF₂, bond to *O (a back bond)"], "about": "Plane-wave PAW DFT on slabs in VASP 6.6.1, with no zero-point terms. A learned potential proposed the structures, r²SCAN+rVV10 converged them, and any other method is a single point on those. Where 17 saddles from the same search were set against experiments, mostly for small molecules on silicon and metals, r²SCAN+rVV10's energy from the gas was off by 0.38 eV on average (70% of their mean size), and too low in 16. Against seven measured activation energies of eliminations from silanes, halodisilanes and germanes in the gas, r²SCAN+rVV10 with zero-point terms was off by 0.18 eV on average (8%), and missed our mark on the changes between like reactions (0.28 eV off, or about 100% of their mean size). On those molecules ωB97M-V (7%) and CCSD(T) (5%) met our marks. The highest step of one atom's removal didn't predict the measured activation energies of eight whole etches of Si and SiO₂, and missed our mark. Three of those, all by halogens or their atoms, had a stage for which no path to a stable product was found, and the other five were off by 0.8 eV on average (about 80%). These checks, and any counts of repeated searches, are from calculations in our DFT code, another code. The quickest 26 of 28 steps that were searched afresh in both codes had the same sort of outcome, though in one a search found only a part of the path. Their r²SCAN+rVV10 barriers and other energies differed by a mean 0.018 eV (under 2%), and by at most 0.05 eV but for two reaction energies (0.13 and 0.28 eV), whose searches probably found different products. The other 2 weren't compared. RPBE has no dispersion term, so can put a state that dispersion binds, as it does a large adsorbed molecule, far too high. The methods' agreement is therefore also counted without it."}], "members": [{"member": "0, (*O)₃ZrF, bond to *O (a back bond)", "note": "The bond may stay as a dative one, so this is an addition across it.", "r²SCAN+rVV10": -0.28, "CCSD(T) on a cluster": -0.12, "HSE06-D3(BJ)": -0.18, "rev-vdW-DF2": -0.2, "RPBE": 0.28, "ωB97M-V on a cluster": -0.12}, {"member": "1, (*O)₂ZrF₂, bond to *O (a back bond)", "note": "The bond may stay as a dative one, so this is an addition across it.", "r²SCAN+rVV10": -0.27, "HSE06-D3(BJ)": -0.18, "rev-vdW-DF2": -0.19, "RPBE": 0.27}, {"member": "2, (*O)ZrF₃, bond to *O (a back bond)", "r²SCAN+rVV10": -0.05, "HSE06-D3(BJ)": 0.12, "rev-vdW-DF2": 0.16, "RPBE": 0.85, "ωB97M-V on a cluster": 0.09}], "agreement": {"margin": 0.03, "all methods but CCSD(T) on a cluster and RPBE and ωB97M-V on a cluster": {"on_each_member's_sign": {"agree": 2, "disagree": 1}, "on_each_pair's_order": {"agree": 2, "disagree": 0, "too_close_to_tell": 1}}, "all methods": {"on_each_member's_sign": {"agree": 0, "disagree": 3}, "on_each_pair's_order": {"agree": 2, "disagree": 0, "too_close_to_tell": 1}}, "HSE06-D3(BJ) against r²SCAN+rVV10": {"on_each_member's_sign": {"agree": 2, "disagree": 1}, "on_each_pair's_order": {"agree": 2, "disagree": 0, "too_close_to_tell": 1}, "mean_difference": 0.12, "mean_absolute_difference_as_percent_of_the_mean_size": 60.0, "mean_absolute_difference_in_changes_between_members_as_percent_of_their_mean_size": 34.8}, "rev-vdW-DF2 against r²SCAN+rVV10": {"on_each_member's_sign": {"agree": 2, "disagree": 1}, "on_each_pair's_order": {"agree": 2, "disagree": 0, "too_close_to_tell": 1}, "mean_difference": 0.123, "mean_absolute_difference_as_percent_of_the_mean_size": 61.7, "mean_absolute_difference_in_changes_between_members_as_percent_of_their_mean_size": 56.5}, "RPBE against r²SCAN+rVV10": {"on_each_member's_sign": {"agree": 0, "disagree": 3}, "on_each_pair's_order": {"agree": 2, "disagree": 0, "too_close_to_tell": 1}, "mean_difference": 0.667, "mean_absolute_difference_as_percent_of_the_mean_size": 333.3, "mean_absolute_difference_in_changes_between_members_as_percent_of_their_mean_size": 156.5}, "ωB97M-V on a cluster against r²SCAN+rVV10": {"on_each_member's_sign": {"agree": 1, "disagree": 1}, "on_each_pair's_order": {"agree": 1, "disagree": 0}, "mean_difference": 0.15, "mean_absolute_difference_as_percent_of_the_mean_size": 90.9, "mean_absolute_difference_in_changes_between_members_as_percent_of_their_mean_size": 8.7}}}, {"quantity": "the adsorption energy, in eV", "methods_and_checks": [{"for": ["0, (*O)₃ZrF, bond to *O (a back bond)", "2, (*O)ZrF₃, bond to *O (a back bond)"], "about": "Plane-wave PAW DFT on slabs in VASP 6.6.1, with no zero-point terms. A learned potential proposed the structures, r²SCAN+rVV10 converged them, and any other method is a single point on those. Where 17 saddles from the same search were set against experiments, mostly for small molecules on silicon and metals, r²SCAN+rVV10's energy from the gas was off by 0.38 eV on average (70% of their mean size), and too low in 16. Against seven measured activation energies of eliminations from silanes, halodisilanes and germanes in the gas, r²SCAN+rVV10 with zero-point terms was off by 0.18 eV on average (8%), and missed our mark on the changes between like reactions (0.28 eV off, or about 100% of their mean size). On those molecules ωB97M-V (7%) and CCSD(T) (5%) met our marks. The highest step of one atom's removal didn't predict the measured activation energies of eight whole etches of Si and SiO₂, and missed our mark. Three of those, all by halogens or their atoms, had a stage for which no path to a stable product was found, and the other five were off by 0.8 eV on average (about 80%). These checks, and any counts of repeated searches, are from calculations in our DFT code, another code. The quickest 26 of 28 steps that were searched afresh in both codes had the same sort of outcome, though in one a search found only a part of the path. Their r²SCAN+rVV10 barriers and other energies differed by a mean 0.018 eV (under 2%), and by at most 0.05 eV but for two reaction energies (0.13 and 0.28 eV), whose searches probably found different products. The other 2 weren't compared. RPBE has no dispersion term, so can put a state that dispersion binds, as it does a large adsorbed molecule, far too high. The methods' agreement is therefore also counted without it. A value “on a cluster” is a hybrid's on the slab, corrected to the named method on a cluster that is cut from it, and so isn't independent of that hybrid's."}, {"for": ["1, (*O)₂ZrF₂, bond to *O (a back bond)"], "about": "Plane-wave PAW DFT on slabs in VASP 6.6.1, with no zero-point terms. A learned potential proposed the structures, r²SCAN+rVV10 converged them, and any other method is a single point on those. Where 17 saddles from the same search were set against experiments, mostly for small molecules on silicon and metals, r²SCAN+rVV10's energy from the gas was off by 0.38 eV on average (70% of their mean size), and too low in 16. Against seven measured activation energies of eliminations from silanes, halodisilanes and germanes in the gas, r²SCAN+rVV10 with zero-point terms was off by 0.18 eV on average (8%), and missed our mark on the changes between like reactions (0.28 eV off, or about 100% of their mean size). On those molecules ωB97M-V (7%) and CCSD(T) (5%) met our marks. The highest step of one atom's removal didn't predict the measured activation energies of eight whole etches of Si and SiO₂, and missed our mark. Three of those, all by halogens or their atoms, had a stage for which no path to a stable product was found, and the other five were off by 0.8 eV on average (about 80%). These checks, and any counts of repeated searches, are from calculations in our DFT code, another code. The quickest 26 of 28 steps that were searched afresh in both codes had the same sort of outcome, though in one a search found only a part of the path. Their r²SCAN+rVV10 barriers and other energies differed by a mean 0.018 eV (under 2%), and by at most 0.05 eV but for two reaction energies (0.13 and 0.28 eV), whose searches probably found different products. The other 2 weren't compared. RPBE has no dispersion term, so can put a state that dispersion binds, as it does a large adsorbed molecule, far too high. The methods' agreement is therefore also counted without it."}], "members": [{"member": "0, (*O)₃ZrF, bond to *O (a back bond)", "note": "The bond may stay as a dative one, so this is an addition across it.", "r²SCAN+rVV10": -0.5, "CCSD(T) on a cluster": -0.48, "HSE06-D3(BJ)": -0.44, "rev-vdW-DF2": -0.42, "RPBE": 0.02, "ωB97M-V on a cluster": -0.49}, {"member": "1, (*O)₂ZrF₂, bond to *O (a back bond)", "note": "The bond may stay as a dative one, so this is an addition across it.", "r²SCAN+rVV10": -0.46, "HSE06-D3(BJ)": -0.38, "rev-vdW-DF2": -0.39, "RPBE": 0.05}, {"member": "2, (*O)ZrF₃, bond to *O (a back bond)", "r²SCAN+rVV10": -0.44, "HSE06-D3(BJ)": -0.43, "rev-vdW-DF2": -0.41, "RPBE": -0.07}], "agreement": {"margin": 0.03, "all methods but CCSD(T) on a cluster and RPBE and ωB97M-V on a cluster": {"on_each_member's_sign": {"agree": 3, "disagree": 0}, "on_each_pair's_order": {"agree": 0, "disagree": 0, "too_close_to_tell": 3}}, "all methods": {"on_each_member's_sign": {"agree": 1, "disagree": 1, "too_close_to_tell": 1}, "on_each_pair's_order": {"agree": 0, "disagree": 1, "too_close_to_tell": 2}}, "HSE06-D3(BJ) against r²SCAN+rVV10": {"on_each_member's_sign": {"agree": 3, "disagree": 0}, "on_each_pair's_order": {"agree": 1, "disagree": 0, "too_close_to_tell": 2}, "mean_difference": 0.05, "mean_absolute_difference_as_percent_of_the_mean_size": 10.7, "mean_absolute_difference_in_changes_between_members_as_percent_of_their_mean_size": 116.7}, "rev-vdW-DF2 against r²SCAN+rVV10": {"on_each_member's_sign": {"agree": 3, "disagree": 0}, "on_each_pair's_order": {"agree": 0, "disagree": 0, "too_close_to_tell": 3}, "mean_difference": 0.06, "mean_absolute_difference_as_percent_of_the_mean_size": 12.9, "mean_absolute_difference_in_changes_between_members_as_percent_of_their_mean_size": 83.3}, "RPBE against r²SCAN+rVV10": {"on_each_member's_sign": {"agree": 1, "disagree": 1, "too_close_to_tell": 1}, "on_each_pair's_order": {"agree": 0, "disagree": 1, "too_close_to_tell": 2}, "mean_difference": 0.467, "mean_absolute_difference_as_percent_of_the_mean_size": 100.0, "mean_absolute_difference_in_changes_between_members_as_percent_of_their_mean_size": 250.0}}}, {"quantity": "the reaction energy, in eV", "methods_and_checks": [{"for": ["0, (*O)₃ZrF, bond to *O (a back bond)", "2, (*O)ZrF₃, bond to *O (a back bond)"], "about": "Plane-wave PAW DFT on slabs in VASP 6.6.1, with no zero-point terms. A learned potential proposed the structures, r²SCAN+rVV10 converged them, and any other method is a single point on those. Where 17 saddles from the same search were set against experiments, mostly for small molecules on silicon and metals, r²SCAN+rVV10's energy from the gas was off by 0.38 eV on average (70% of their mean size), and too low in 16. Against seven measured activation energies of eliminations from silanes, halodisilanes and germanes in the gas, r²SCAN+rVV10 with zero-point terms was off by 0.18 eV on average (8%), and missed our mark on the changes between like reactions (0.28 eV off, or about 100% of their mean size). On those molecules ωB97M-V (7%) and CCSD(T) (5%) met our marks. The highest step of one atom's removal didn't predict the measured activation energies of eight whole etches of Si and SiO₂, and missed our mark. Three of those, all by halogens or their atoms, had a stage for which no path to a stable product was found, and the other five were off by 0.8 eV on average (about 80%). These checks, and any counts of repeated searches, are from calculations in our DFT code, another code. The quickest 26 of 28 steps that were searched afresh in both codes had the same sort of outcome, though in one a search found only a part of the path. Their r²SCAN+rVV10 barriers and other energies differed by a mean 0.018 eV (under 2%), and by at most 0.05 eV but for two reaction energies (0.13 and 0.28 eV), whose searches probably found different products. The other 2 weren't compared. RPBE has no dispersion term, so can put a state that dispersion binds, as it does a large adsorbed molecule, far too high. The methods' agreement is therefore also counted without it. A value “on a cluster” is a hybrid's on the slab, corrected to the named method on a cluster that is cut from it, and so isn't independent of that hybrid's."}, {"for": ["1, (*O)₂ZrF₂, bond to *O (a back bond)"], "about": "Plane-wave PAW DFT on slabs in VASP 6.6.1, with no zero-point terms. A learned potential proposed the structures, r²SCAN+rVV10 converged them, and any other method is a single point on those. Where 17 saddles from the same search were set against experiments, mostly for small molecules on silicon and metals, r²SCAN+rVV10's energy from the gas was off by 0.38 eV on average (70% of their mean size), and too low in 16. Against seven measured activation energies of eliminations from silanes, halodisilanes and germanes in the gas, r²SCAN+rVV10 with zero-point terms was off by 0.18 eV on average (8%), and missed our mark on the changes between like reactions (0.28 eV off, or about 100% of their mean size). On those molecules ωB97M-V (7%) and CCSD(T) (5%) met our marks. The highest step of one atom's removal didn't predict the measured activation energies of eight whole etches of Si and SiO₂, and missed our mark. Three of those, all by halogens or their atoms, had a stage for which no path to a stable product was found, and the other five were off by 0.8 eV on average (about 80%). These checks, and any counts of repeated searches, are from calculations in our DFT code, another code. The quickest 26 of 28 steps that were searched afresh in both codes had the same sort of outcome, though in one a search found only a part of the path. Their r²SCAN+rVV10 barriers and other energies differed by a mean 0.018 eV (under 2%), and by at most 0.05 eV but for two reaction energies (0.13 and 0.28 eV), whose searches probably found different products. The other 2 weren't compared. RPBE has no dispersion term, so can put a state that dispersion binds, as it does a large adsorbed molecule, far too high. The methods' agreement is therefore also counted without it."}], "members": [{"member": "0, (*O)₃ZrF, bond to *O (a back bond)", "note": "The bond may stay as a dative one, so this is an addition across it. It's to the lowest product found, which is at another bond or site than the path. The path's own is -0.75 eV in r²SCAN+rVV10. ", "r²SCAN+rVV10": -1.24, "HSE06-D3(BJ)": -1.17, "rev-vdW-DF2": -1.08, "RPBE": -0.68}, {"member": "1, (*O)₂ZrF₂, bond to *O (a back bond)", "note": "The bond may stay as a dative one, so this is an addition across it. It's to the lowest product found, which is at another bond or site than the path. The path's own is -0.61 eV in r²SCAN+rVV10.", "r²SCAN+rVV10": -0.74, "HSE06-D3(BJ)": -0.65, "rev-vdW-DF2": -0.59, "RPBE": -0.16}, {"member": "2, (*O)ZrF₃, bond to *O (a back bond)", "note": "It's to the lowest product found. The path's own is +1.10 eV in r²SCAN+rVV10.", "r²SCAN+rVV10": 1.0, "HSE06-D3(BJ)": 1.01, "rev-vdW-DF2": 0.82, "RPBE": 0.03}], "agreement": {"margin": 0.03, "all methods but RPBE": {"on_each_member's_sign": {"agree": 3, "disagree": 0}, "on_each_pair's_order": {"agree": 3, "disagree": 0}}, "all methods": {"on_each_member's_sign": {"agree": 2, "disagree": 0, "too_close_to_tell": 1}, "on_each_pair's_order": {"agree": 3, "disagree": 0}}, "HSE06-D3(BJ) against r²SCAN+rVV10": {"on_each_member's_sign": {"agree": 3, "disagree": 0}, "on_each_pair's_order": {"agree": 3, "disagree": 0}, "mean_difference": 0.0567, "mean_absolute_difference_as_percent_of_the_mean_size": 5.7, "mean_absolute_difference_in_changes_between_members_as_percent_of_their_mean_size": 3.6}, "rev-vdW-DF2 against r²SCAN+rVV10": {"on_each_member's_sign": {"agree": 3, "disagree": 0}, "on_each_pair's_order": {"agree": 3, "disagree": 0}, "mean_difference": 0.0433, "mean_absolute_difference_as_percent_of_the_mean_size": 16.4, "mean_absolute_difference_in_changes_between_members_as_percent_of_their_mean_size": 15.2}, "RPBE against r²SCAN+rVV10": {"on_each_member's_sign": {"agree": 2, "disagree": 0, "too_close_to_tell": 1}, "on_each_pair's_order": {"agree": 3, "disagree": 0}, "mean_difference": 0.0567, "mean_absolute_difference_as_percent_of_the_mean_size": 70.8, "mean_absolute_difference_in_changes_between_members_as_percent_of_their_mean_size": 69.2}}}]}